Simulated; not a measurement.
{"formula": "Ba2RhSbN", "space_group": "P4/mmm", "property": "relaxed structure and formation energy", "method": {"name": "r²SCAN+rVV10", "program": "dft"}, "notes": ["A learned potential took the relaxation's first steps, and DFT finished it. No distortion of lower symmetry was looked for, except any that an order of spins or orbitals brings, so the crystal may be unstable against one.", "The values with spin–orbit coupling rest on a further run, with no atom moved. All the others leave it out.", "The hull is built from a list of measured and predicted phases of these elements, in the same method. Most of those were relaxed by a learned potential and then loosely by DFT, which in a few left the potential's cell as it was.", "In our tests the cohesive energies of 22 transition metals missed by 0.4 eV per atom on average, and a compound carries its elements' errors in proportion.", "The states at the Fermi level are averaged over about 0.1 eV.", "The formation energy is relative to bcc Ba, fcc Rh, rhombohedral Sb and N₂ molecules.", "Our list of phases has no other structure of this formula, so none was compared."], "values": {"formation_energy_eV_per_atom": -0.808, "energy_above_hull_meV_per_atom": 99, "cohesive_energy_eV_per_atom": 4.38, "band_gap_eV": 0.0, "states_at_fermi_level_per_eV_per_atom": 0.38, "unenhanced_sommerfeld_coefficient_mJ_per_K2_per_mol_of_atoms": 0.9, "density_g_per_cm3": 6.3, "volume_Å3_per_atom": 27.07, "magnetic_order": "none", "formation_energy_with_spin_orbit_eV_per_atom": -0.811, "band_gap_with_spin_orbit_eV": 0.0, "states_at_fermi_level_with_spin_orbit_per_eV_per_atom": 0.36, "dimensions_of_bonding": 3, "is_polar": false, "nearest_neighbours_Å": {"Rh–N": 1.86, "Ba–N": 3.01, "Ba–Sb": 3.54}, "neighbours": {"Ba": "2 N at 3.01 Å (180° apart), 4 Rh at 3.54 Å and 4 Sb at 3.54 Å", "Rh": "2 N at 1.86 Å (180° apart) and 8 Ba at 3.54 Å", "Sb": "8 Ba at 3.54 Å", "N": "2 Rh at 1.86 Å (180° apart) and 4 Ba at 3.01 Å [NRh₂Ba₄ octahedron, uneven bonds]"}, "shortest_distances_of_other_pairs_Å": {"Ba–Ba": 3.72, "Rh–Rh": 3.72, "Sb–Sb": 3.72}, "lowest_mixture_of_other_formulas": [{"formula": "BaRhN", "space_group": "P4/mmm", "share_of_atoms": 0.4, "formation_energy_eV_per_atom": -0.634, "structure_is_from": "our own calculations"}, {"formula": "Ba5Sb4", "space_group": "Cmce", "share_of_atoms": 0.3, "formation_energy_eV_per_atom": -1.316, "structure_is_from": "the Materials Project"}, {"formula": "BaRhSb", "space_group": "P2_1/c", "share_of_atoms": 0.2, "formation_energy_eV_per_atom": -0.911, "structure_is_by_analogy": true}, {"formula": "BaN2", "space_group": "C2/c", "share_of_atoms": 0.1, "formation_energy_eV_per_atom": -0.758, "structure_is_from": "the Materials Project"}], "energy_above_that_mixture_meV_per_atom": 99}, "structure": {"cell": {"a": 6.029, "c": 3.723}, "sites": [["Ba", "2e", 0, 0.5, 0.5], ["Rh", "1a", 0, 0, 0], ["Sb", "1c", 0.5, 0.5, 0], ["N", "1b", 0, 0, 0.5]], "relaxed_in": "r²SCAN+rVV10", "before_relaxation": {"source": "a calculated one from the Alexandria database", "space_group": "P4/mmm", "cell": {"a": 6.119, "c": 3.775}, "sites": [["Ba", "2e", 0, 0.5, 0.5], ["Rh", "1a", 0, 0, 0], ["Sb", "1c", 0.5, 0.5, 0], ["N", "1b", 0, 0, 0.5]]}}, "notes_on_the_results": {"notes": ["No lower state came from starting with parallel or opposed spins. The first, coarse run had moments, which died in the relaxation."], "on_the_method": {"known_error": "On compounds with a large volume per atom in our tests, it missed measured formation enthalpies by 0.06 eV per atom and volumes by 1.7% on average. Its competing phases and elements may have used any of our builds. Put on one zero, their energies agreed within 0.13 meV per atom in nine of ten, but about one magnetic run in fifty ended in another state."}}, "run_times": {"relaxation_and_ground_state": ["The learned potential PET-MAD, first guess at the structure, which DFT may not use (5 atoms): 10 s on 4 vCPUs (Intel Xeon).", "r²SCAN+rVV10 single point, 11 runs: from 7 s (5 atoms, 224 k-points, light settings) to 20 s (10 atoms, 112 k-points, spin-polarised, light settings) on 4 vCPUs (AMD EPYC), summing to 2.1 min.", "r²SCAN+rVV10 relaxation, 3 runs (5 atoms): from 9 s (648 k-points, 3 steps) to 13 s (252 k-points, spin-polarised, 4 steps) on 16 vCPUs (AMD EPYC), summing to 35 s.", "r²SCAN+rVV10 single point with band energies (5 atoms, 350 k-points, bands at 165 k-points): 11 s on 4 vCPUs (AMD EPYC).", "r²SCAN+rVV10 single point with density of states (5 atoms, 128 k-points, 1,024-point k-mesh for the density of states): 7 s on 4 vCPUs (AMD EPYC).", "r²SCAN+rVV10+SOC single point with density of states (5 atoms, 128 k-points, 1,024-point k-mesh for the density of states): 11 s on 16 vCPUs (AMD EPYC).", "Together these used 22 vCPU-minutes."]}}